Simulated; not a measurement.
{"series": "A molecule breaks one of a surface atom's bonds (the etchant: HF; the proton's relay: a group of the surface; the surface: amorphous Si₃N₄ with 4.3 NH₂ and 4.3 NH per nm²; the site: 1; the atom's end groups at first: F; the kind of bond: one to the solid; the earlier steps' gas: HF)", "what_changes": "the number of earlier steps on that atom", "about": "These values are gathered from the members' own records, and the series may have further members that aren't given here. A pair of members is compared in the methods that have both. The methods disagree on it if two put it in opposite orders, each by more than any stated margin, and it's otherwise too close to tell if one is within that margin. Signs are counted likewise. A percentage is null where the mean size is within the margin. Agreement between methods doesn't show that they're right.", "quantities": [{"quantity": "the barrier from the lowest earlier minimum on the surface to the saddle, in eV", "methods_and_checks": ["Plane-wave PAW DFT on slabs in VASP 6.6.1, with no zero-point terms. A learned potential proposed the structures, r²SCAN+rVV10 converged them, and any other method is a single point on those. Where 17 saddles from the same search were set against experiments, mostly for small molecules on silicon and metals, r²SCAN+rVV10's energy from the gas was off by 0.38 eV on average (70% of their mean size), and too low in 16. Against seven measured activation energies of eliminations from silanes, halodisilanes and germanes in the gas, r²SCAN+rVV10 with zero-point terms was off by 0.18 eV on average (8%), and missed our mark on the changes between like reactions (0.28 eV off, or about 100% of their mean size). On those molecules ωB97M-V (7%) and CCSD(T) (5%) met our marks. The highest step of one atom's removal didn't predict the measured activation energies of eight whole etches of Si and SiO₂, and missed our mark. Three of those, all by halogens or their atoms, had a stage for which no path to a stable product was found, and the other five were off by 0.8 eV on average (about 80%). These checks, and any counts of repeated searches, are from calculations in our DFT code, another code. The quickest 26 of 28 steps that were searched afresh in both codes had the same sort of outcome, though in one a search found only a part of the path. Their r²SCAN+rVV10 barriers and other energies differed by a mean 0.018 eV (under 2%), and by at most 0.05 eV but for two reaction energies (0.13 and 0.28 eV), whose searches probably found different products. The other 2 weren't compared. RPBE has no dispersion term, so can put a state that dispersion binds, as it does a large adsorbed molecule, far too high. The methods' agreement is therefore also counted without it."], "members": [{"member": "0, (*N)₃SiF, bond to *N (a back bond)", "note": "Its own record lists a doubt.", "r²SCAN+rVV10": 1.48, "HSE06-D3(BJ)": 1.59, "rev-vdW-DF2": 1.44, "RPBE": 1.6}, {"member": "1, (*N)₂SiF₂, bond to *N (a back bond)", "note": "Its own record lists a doubt.", "r²SCAN+rVV10": 1.11, "HSE06-D3(BJ)": 1.17, "rev-vdW-DF2": 1.13, "RPBE": 0.85}, {"member": "2, (*N)SiF₃, bond to *N (a back bond)", "note": "Its own record lists a doubt.", "r²SCAN+rVV10": 2.58, "HSE06-D3(BJ)": 2.63, "rev-vdW-DF2": 2.45, "RPBE": 2.5}], "agreement": {"margin": 0.03, "all methods but RPBE": {"on_each_member's_sign": {"agree": 3, "disagree": 0}, "on_each_pair's_order": {"agree": 3, "disagree": 0}}, "all methods": {"on_each_member's_sign": {"agree": 3, "disagree": 0}, "on_each_pair's_order": {"agree": 3, "disagree": 0}}, "HSE06-D3(BJ) against r²SCAN+rVV10": {"on_each_member's_sign": {"agree": 3, "disagree": 0}, "on_each_pair's_order": {"agree": 3, "disagree": 0}, "mean_difference": 0.0733, "mean_absolute_difference_as_percent_of_the_mean_size": 4.3, "mean_absolute_difference_in_changes_between_members_as_percent_of_their_mean_size": 4.1}, "rev-vdW-DF2 against r²SCAN+rVV10": {"on_each_member's_sign": {"agree": 3, "disagree": 0}, "on_each_pair's_order": {"agree": 3, "disagree": 0}, "mean_difference": -0.05, "mean_absolute_difference_as_percent_of_the_mean_size": 3.7, "mean_absolute_difference_in_changes_between_members_as_percent_of_their_mean_size": 10.2}, "RPBE against r²SCAN+rVV10": {"on_each_member's_sign": {"agree": 3, "disagree": 0}, "on_each_pair's_order": {"agree": 3, "disagree": 0}, "mean_difference": -0.0733, "mean_absolute_difference_as_percent_of_the_mean_size": 8.9, "mean_absolute_difference_in_changes_between_members_as_percent_of_their_mean_size": 25.9}}}, {"quantity": "the largest rise on the whole way from the reactants to the products, any desorption included, in eV", "methods_and_checks": ["Plane-wave PAW DFT on slabs in VASP 6.6.1, with no zero-point terms. A learned potential proposed the structures, r²SCAN+rVV10 converged them, and any other method is a single point on those. Where 17 saddles from the same search were set against experiments, mostly for small molecules on silicon and metals, r²SCAN+rVV10's energy from the gas was off by 0.38 eV on average (70% of their mean size), and too low in 16. Against seven measured activation energies of eliminations from silanes, halodisilanes and germanes in the gas, r²SCAN+rVV10 with zero-point terms was off by 0.18 eV on average (8%), and missed our mark on the changes between like reactions (0.28 eV off, or about 100% of their mean size). On those molecules ωB97M-V (7%) and CCSD(T) (5%) met our marks. The highest step of one atom's removal didn't predict the measured activation energies of eight whole etches of Si and SiO₂, and missed our mark. Three of those, all by halogens or their atoms, had a stage for which no path to a stable product was found, and the other five were off by 0.8 eV on average (about 80%). These checks, and any counts of repeated searches, are from calculations in our DFT code, another code. The quickest 26 of 28 steps that were searched afresh in both codes had the same sort of outcome, though in one a search found only a part of the path. Their r²SCAN+rVV10 barriers and other energies differed by a mean 0.018 eV (under 2%), and by at most 0.05 eV but for two reaction energies (0.13 and 0.28 eV), whose searches probably found different products. The other 2 weren't compared. RPBE has no dispersion term, so can put a state that dispersion binds, as it does a large adsorbed molecule, far too high. The methods' agreement is therefore also counted without it."], "members": [{"member": "0, (*N)₃SiF, bond to *N (a back bond)", "note": "Its own record lists a doubt.", "r²SCAN+rVV10": 1.48, "HSE06-D3(BJ)": 1.59, "rev-vdW-DF2": 1.44, "RPBE": 1.6}, {"member": "1, (*N)₂SiF₂, bond to *N (a back bond)", "note": "Its own record lists a doubt.", "r²SCAN+rVV10": 1.11, "HSE06-D3(BJ)": 1.17, "rev-vdW-DF2": 1.13, "RPBE": 0.85}, {"member": "2, (*N)SiF₃, bond to *N (a back bond)", "note": "Its own record lists a doubt.", "r²SCAN+rVV10": 2.58, "HSE06-D3(BJ)": 2.63, "rev-vdW-DF2": 2.45, "RPBE": 2.5}], "agreement": {"margin": 0.03, "all methods but RPBE": {"on_each_member's_sign": {"agree": 3, "disagree": 0}, "on_each_pair's_order": {"agree": 3, "disagree": 0}}, "all methods": {"on_each_member's_sign": {"agree": 3, "disagree": 0}, "on_each_pair's_order": {"agree": 3, "disagree": 0}}, "HSE06-D3(BJ) against r²SCAN+rVV10": {"on_each_member's_sign": {"agree": 3, "disagree": 0}, "on_each_pair's_order": {"agree": 3, "disagree": 0}, "mean_difference": 0.0733, "mean_absolute_difference_as_percent_of_the_mean_size": 4.3, "mean_absolute_difference_in_changes_between_members_as_percent_of_their_mean_size": 4.1}, "rev-vdW-DF2 against r²SCAN+rVV10": {"on_each_member's_sign": {"agree": 3, "disagree": 0}, "on_each_pair's_order": {"agree": 3, "disagree": 0}, "mean_difference": -0.05, "mean_absolute_difference_as_percent_of_the_mean_size": 3.7, "mean_absolute_difference_in_changes_between_members_as_percent_of_their_mean_size": 10.2}, "RPBE against r²SCAN+rVV10": {"on_each_member's_sign": {"agree": 3, "disagree": 0}, "on_each_pair's_order": {"agree": 3, "disagree": 0}, "mean_difference": -0.0733, "mean_absolute_difference_as_percent_of_the_mean_size": 8.9, "mean_absolute_difference_in_changes_between_members_as_percent_of_their_mean_size": 25.9}}}, {"quantity": "the saddle's energy from the gas, in eV", "methods_and_checks": ["Plane-wave PAW DFT on slabs in VASP 6.6.1, with no zero-point terms. A learned potential proposed the structures, r²SCAN+rVV10 converged them, and any other method is a single point on those. Where 17 saddles from the same search were set against experiments, mostly for small molecules on silicon and metals, r²SCAN+rVV10's energy from the gas was off by 0.38 eV on average (70% of their mean size), and too low in 16. Against seven measured activation energies of eliminations from silanes, halodisilanes and germanes in the gas, r²SCAN+rVV10 with zero-point terms was off by 0.18 eV on average (8%), and missed our mark on the changes between like reactions (0.28 eV off, or about 100% of their mean size). On those molecules ωB97M-V (7%) and CCSD(T) (5%) met our marks. The highest step of one atom's removal didn't predict the measured activation energies of eight whole etches of Si and SiO₂, and missed our mark. Three of those, all by halogens or their atoms, had a stage for which no path to a stable product was found, and the other five were off by 0.8 eV on average (about 80%). These checks, and any counts of repeated searches, are from calculations in our DFT code, another code. The quickest 26 of 28 steps that were searched afresh in both codes had the same sort of outcome, though in one a search found only a part of the path. Their r²SCAN+rVV10 barriers and other energies differed by a mean 0.018 eV (under 2%), and by at most 0.05 eV but for two reaction energies (0.13 and 0.28 eV), whose searches probably found different products. The other 2 weren't compared. RPBE has no dispersion term, so can put a state that dispersion binds, as it does a large adsorbed molecule, far too high. The methods' agreement is therefore also counted without it."], "members": [{"member": "0, (*N)₃SiF, bond to *N (a back bond)", "note": "Its own record lists a doubt.", "r²SCAN+rVV10": 0.62, "HSE06-D3(BJ)": 0.81, "rev-vdW-DF2": 0.63, "RPBE": 1.12}, {"member": "1, (*N)₂SiF₂, bond to *N (a back bond)", "note": "Its own record lists a doubt.", "r²SCAN+rVV10": 0.28, "HSE06-D3(BJ)": 0.41, "rev-vdW-DF2": 0.37, "RPBE": 0.45}, {"member": "2, (*N)SiF₃, bond to *N (a back bond)", "note": "Its own record lists a doubt.", "r²SCAN+rVV10": 1.54, "HSE06-D3(BJ)": 1.74, "rev-vdW-DF2": 1.53, "RPBE": 1.97}], "agreement": {"margin": 0.03, "all methods but RPBE": {"on_each_member's_sign": {"agree": 3, "disagree": 0}, "on_each_pair's_order": {"agree": 3, "disagree": 0}}, "all methods": {"on_each_member's_sign": {"agree": 3, "disagree": 0}, "on_each_pair's_order": {"agree": 3, "disagree": 0}}, "HSE06-D3(BJ) against r²SCAN+rVV10": {"on_each_member's_sign": {"agree": 3, "disagree": 0}, "on_each_pair's_order": {"agree": 3, "disagree": 0}, "mean_difference": 0.173, "mean_absolute_difference_as_percent_of_the_mean_size": 21.3, "mean_absolute_difference_in_changes_between_members_as_percent_of_their_mean_size": 5.6}, "rev-vdW-DF2 against r²SCAN+rVV10": {"on_each_member's_sign": {"agree": 3, "disagree": 0}, "on_each_pair's_order": {"agree": 3, "disagree": 0}, "mean_difference": 0.03, "mean_absolute_difference_as_percent_of_the_mean_size": 4.5, "mean_absolute_difference_in_changes_between_members_as_percent_of_their_mean_size": 7.9}, "RPBE against r²SCAN+rVV10": {"on_each_member's_sign": {"agree": 3, "disagree": 0}, "on_each_pair's_order": {"agree": 3, "disagree": 0}, "mean_difference": 0.367, "mean_absolute_difference_as_percent_of_the_mean_size": 45.1, "mean_absolute_difference_in_changes_between_members_as_percent_of_their_mean_size": 26.2}}}, {"quantity": "the adsorption energy, in eV", "methods_and_checks": ["Plane-wave PAW DFT on slabs in VASP 6.6.1, with no zero-point terms. A learned potential proposed the structures, r²SCAN+rVV10 converged them, and any other method is a single point on those. Where 17 saddles from the same search were set against experiments, mostly for small molecules on silicon and metals, r²SCAN+rVV10's energy from the gas was off by 0.38 eV on average (70% of their mean size), and too low in 16. Against seven measured activation energies of eliminations from silanes, halodisilanes and germanes in the gas, r²SCAN+rVV10 with zero-point terms was off by 0.18 eV on average (8%), and missed our mark on the changes between like reactions (0.28 eV off, or about 100% of their mean size). On those molecules ωB97M-V (7%) and CCSD(T) (5%) met our marks. The highest step of one atom's removal didn't predict the measured activation energies of eight whole etches of Si and SiO₂, and missed our mark. Three of those, all by halogens or their atoms, had a stage for which no path to a stable product was found, and the other five were off by 0.8 eV on average (about 80%). These checks, and any counts of repeated searches, are from calculations in our DFT code, another code. The quickest 26 of 28 steps that were searched afresh in both codes had the same sort of outcome, though in one a search found only a part of the path. Their r²SCAN+rVV10 barriers and other energies differed by a mean 0.018 eV (under 2%), and by at most 0.05 eV but for two reaction energies (0.13 and 0.28 eV), whose searches probably found different products. The other 2 weren't compared. RPBE has no dispersion term, so can put a state that dispersion binds, as it does a large adsorbed molecule, far too high. The methods' agreement is therefore also counted without it."], "members": [{"member": "0, (*N)₃SiF, bond to *N (a back bond)", "note": "Its own record lists a doubt.", "r²SCAN+rVV10": -0.86, "HSE06-D3(BJ)": -0.78, "rev-vdW-DF2": -0.81, "RPBE": -0.48}, {"member": "1, (*N)₂SiF₂, bond to *N (a back bond)", "note": "Its own record lists a doubt.", "r²SCAN+rVV10": -0.83, "HSE06-D3(BJ)": -0.76, "rev-vdW-DF2": -0.76, "RPBE": -0.4}, {"member": "2, (*N)SiF₃, bond to *N (a back bond)", "note": "Its own record lists a doubt.", "r²SCAN+rVV10": -0.81, "HSE06-D3(BJ)": -0.74, "rev-vdW-DF2": -0.76, "RPBE": -0.4}], "agreement": {"margin": 0.03, "all methods but RPBE": {"on_each_member's_sign": {"agree": 3, "disagree": 0}, "on_each_pair's_order": {"agree": 1, "disagree": 0, "too_close_to_tell": 2}}, "all methods": {"on_each_member's_sign": {"agree": 3, "disagree": 0}, "on_each_pair's_order": {"agree": 1, "disagree": 0, "too_close_to_tell": 2}}, "HSE06-D3(BJ) against r²SCAN+rVV10": {"on_each_member's_sign": {"agree": 3, "disagree": 0}, "on_each_pair's_order": {"agree": 1, "disagree": 0, "too_close_to_tell": 2}, "mean_difference": 0.0733, "mean_absolute_difference_as_percent_of_the_mean_size": 8.8, "mean_absolute_difference_in_changes_between_members_as_percent_of_their_mean_size": 20.0}, "rev-vdW-DF2 against r²SCAN+rVV10": {"on_each_member's_sign": {"agree": 3, "disagree": 0}, "on_each_pair's_order": {"agree": 1, "disagree": 0, "too_close_to_tell": 2}, "mean_difference": 0.0567, "mean_absolute_difference_as_percent_of_the_mean_size": 6.8, "mean_absolute_difference_in_changes_between_members_as_percent_of_their_mean_size": 40.0}, "RPBE against r²SCAN+rVV10": {"on_each_member's_sign": {"agree": 3, "disagree": 0}, "on_each_pair's_order": {"agree": 1, "disagree": 0, "too_close_to_tell": 2}, "mean_difference": 0.407, "mean_absolute_difference_as_percent_of_the_mean_size": 48.8, "mean_absolute_difference_in_changes_between_members_as_percent_of_their_mean_size": 100.0}}}, {"quantity": "the reaction energy, in eV", "methods_and_checks": ["Plane-wave PAW DFT on slabs in VASP 6.6.1, with no zero-point terms. A learned potential proposed the structures, r²SCAN+rVV10 converged them, and any other method is a single point on those. Where 17 saddles from the same search were set against experiments, mostly for small molecules on silicon and metals, r²SCAN+rVV10's energy from the gas was off by 0.38 eV on average (70% of their mean size), and too low in 16. Against seven measured activation energies of eliminations from silanes, halodisilanes and germanes in the gas, r²SCAN+rVV10 with zero-point terms was off by 0.18 eV on average (8%), and missed our mark on the changes between like reactions (0.28 eV off, or about 100% of their mean size). On those molecules ωB97M-V (7%) and CCSD(T) (5%) met our marks. The highest step of one atom's removal didn't predict the measured activation energies of eight whole etches of Si and SiO₂, and missed our mark. Three of those, all by halogens or their atoms, had a stage for which no path to a stable product was found, and the other five were off by 0.8 eV on average (about 80%). These checks, and any counts of repeated searches, are from calculations in our DFT code, another code. The quickest 26 of 28 steps that were searched afresh in both codes had the same sort of outcome, though in one a search found only a part of the path. Their r²SCAN+rVV10 barriers and other energies differed by a mean 0.018 eV (under 2%), and by at most 0.05 eV but for two reaction energies (0.13 and 0.28 eV), whose searches probably found different products. The other 2 weren't compared. RPBE has no dispersion term, so can put a state that dispersion binds, as it does a large adsorbed molecule, far too high. The methods' agreement is therefore also counted without it."], "members": [{"member": "0, (*N)₃SiF, bond to *N (a back bond)", "note": "Its own record lists a doubt.", "r²SCAN+rVV10": -2.08, "HSE06-D3(BJ)": -1.93, "rev-vdW-DF2": -1.84, "RPBE": -1.58}, {"member": "1, (*N)₂SiF₂, bond to *N (a back bond)", "note": "Its own record lists a doubt. It's to the lowest product found. The path's own is -1.35 eV in r²SCAN+rVV10.", "r²SCAN+rVV10": -1.49, "HSE06-D3(BJ)": -1.39, "rev-vdW-DF2": -1.33, "RPBE": -1.24}, {"member": "2, (*N)SiF₃, bond to *N (a back bond)", "note": "Its own record lists a doubt. It's to the lowest product found. The path's own is +0.04 eV in r²SCAN+rVV10.", "r²SCAN+rVV10": -0.14, "HSE06-D3(BJ)": 0.03, "rev-vdW-DF2": -0.11, "RPBE": -0.52}], "agreement": {"margin": 0.03, "all methods but RPBE": {"on_each_member's_sign": {"agree": 2, "disagree": 0, "too_close_to_tell": 1}, "on_each_pair's_order": {"agree": 3, "disagree": 0}}, "all methods": {"on_each_member's_sign": {"agree": 2, "disagree": 0, "too_close_to_tell": 1}, "on_each_pair's_order": {"agree": 3, "disagree": 0}}, "HSE06-D3(BJ) against r²SCAN+rVV10": {"on_each_member's_sign": {"agree": 2, "disagree": 0, "too_close_to_tell": 1}, "on_each_pair's_order": {"agree": 3, "disagree": 0}, "mean_difference": 0.14, "mean_absolute_difference_as_percent_of_the_mean_size": 11.3, "mean_absolute_difference_in_changes_between_members_as_percent_of_their_mean_size": 3.6}, "rev-vdW-DF2 against r²SCAN+rVV10": {"on_each_member's_sign": {"agree": 3, "disagree": 0}, "on_each_pair's_order": {"agree": 3, "disagree": 0}, "mean_difference": 0.143, "mean_absolute_difference_as_percent_of_the_mean_size": 11.6, "mean_absolute_difference_in_changes_between_members_as_percent_of_their_mean_size": 10.8}, "RPBE against r²SCAN+rVV10": {"on_each_member's_sign": {"agree": 3, "disagree": 0}, "on_each_pair's_order": {"agree": 3, "disagree": 0}, "mean_difference": 0.123, "mean_absolute_difference_as_percent_of_the_mean_size": 30.5, "mean_absolute_difference_in_changes_between_members_as_percent_of_their_mean_size": 45.4}}}]}